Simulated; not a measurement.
{"formula": "Sr4Ag", "space_group": "Fdd2", "property": "plasma frequency and Fermi velocity", "method": {"name": "r²SCAN", "program": "The DFT code and BoltzTraP2 26.3.1", "known_error": "In our tests on 28 metals, its plasma frequencies missed the measured ones by 13% in the median and were mostly too high, most of all in the magnets Fe and FeSn, at 1.7 and 2.6 times the measured."}, "notes": ["BoltzTraP2 interpolated the bands from 1352 irreducible k-points. The sums over the Fermi surface are at 300 K, without spin–orbit coupling. The plasma frequency is Drude's, unscreened. All electrons are taken to have one mean free path λ, which isn't calculated. Correlations that make electrons heavier are left out.", "These are the figures of the magnetic order that is given, and can change much with that order."], "values": {"plasma_frequency_eV": 2.01, "rms_fermi_velocity_1e5_m_per_s": 3.11, "resistivity_times_mean_free_path_1e-16_ohm_m2": 42.3, "lowest_plasma_frequency_eV": 1.93, "highest_plasma_frequency_eV": 2.14, "resistivity_times_mean_free_path_along_best_axis_1e-16_ohm_m2": 41.1, "resistivity_times_mean_free_path_along_worst_axis_1e-16_ohm_m2": 44.5, "spin_polarisation_of_current_percent": -16}, "structure": {"cell": {"a": 14.662, "b": 15.278, "c": 8.815}, "sites": [["Sr", "16b", 0.1199, 0.1659, 0], ["Sr", "16b", 0.1249, 0.1682, 0.4994], ["Ag", "8a", 0, 0, 0.5066]], "relaxed_in": "r²SCAN", "starting_structure": "a calculated one from the Alexandria database"}, "ground_state": {"method": "r²SCAN", "program": "dft", "energy_above_hull_meV_per_atom": null, "magnetic_order": "ferrimagnetic", "kind_of_order_is_decided_in_this_method": false}, "notes_on_the_results": {"notes": ["The plasma frequency is 2.14 eV along a, 1.97 along b and 1.93 along c, with a root mean square of 2.01.", "The resistivity times λ is 41.1 × 10⁻¹⁶ Ω m² along a, 41.5 along b and 44.5 along c, with a harmonic mean of 42.3.", "The mean plasma frequency is 1.31 eV for the majority spin and 1.53 eV for the minority spin, which add in squares. In these sums the two spins have 0.46 and 0.34 states per eV and atom, with root-mean-square velocities of 2.66 and 3.64 × 10⁵ m/s. With one relaxation time, the current's spin polarisation is 16%, in favour of the minority spin.", "The remaining notes are on the crystal's structure and ground state.", "The magnetic order is undecided, since the lowest states are too close to rank with confidence. The spin density's absolute value adds up to 1.65 μB per formula unit, and the moments within atomic spheres, without their signs, to 0.05. Before it's relaxed, this state lies 10.4 meV per atom below the one without spin. Another pattern of the spins is too close in energy to rank, so the pattern is in doubt, and with it the bands near the Fermi level. DFT often gives a metal weak moments that the real one lacks, so this one's may not be real.", "The lowest antiferromagnetic state lies 0.9 meV per atom above this one, with the full k-points and before either is relaxed.", "The energy above the hull has no value, since the competing phases weren't searched for spins that no one atom holds, which could lower them too."]}, "run_times": {"this_property": ["r²SCAN single point with band energies, 3 runs (10 atoms, 6×6×6 k-mesh, spin-polarised): from 4.2 min (bands at 40 k-points) to 15 min (bands at 200 k-points) on 4 vCPUs (Intel Xeon), summing to 27 min.", "r²SCAN single point with band energies, 7 runs (10 atoms, 6×6×6 k-mesh, spin-polarised): from 3.1 min (bands at 320 k-points) to 17 min (bands at 512 k-points) on 16 vCPUs (Intel Xeon), summing to 41 min.", "BoltzTraP2, band interpolation and Boltzmann transport, 5 runs (10 atoms, 14 bands): from 4 s (200 irreducible k-points) to 18 s (1,352 irreducible k-points) on 4 vCPUs, summing to 40 s.", "Together these used 13 vCPU-hours."]}}